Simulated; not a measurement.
{"material": "GdSi on BeTe(001)", "family": "semiconductors under one contact", "design": {"semiconductor": "BeTe", "face": "(001)", "contact": "GdSi"}, "name": "GdSi on BeTe(001)", "semiconductor": "BeTe", "semiconductor_face": "(001)", "contact": "GdSi", "contact_structure": "FeB type", "contact_space_group": "Pnma", "spin": "none, so any magnetic order is left out", "terminating_element": null, "segregated_element": null, "method": "Periodic cells of alternating semiconductor and contact, each with two interfaces and its own orientation of the contact, which takes the strain. The learned potential PET-MAD chose each cell's endings and arrangement. Our DFT code then relaxed all but the semiconductor's middle in r²SCAN (PAW, 480 eV). A barrier joins r²SCAN's Fermi level to the bulk's HSE06 band edges through the electrostatic potential in that middle, with spin–orbit coupling in the valence edge. It and the interface energy are means of the cell's two interfaces. The interface energy is against the bulk semiconductor and the strained contact, whose strain energy is the learned potential's, at the chemical potentials given, and against the pure element for any added atoms. A relaxation has settled once its forces are under 0.12 eV/Å and the next step promises under 0.03 eV, or once they are under 0.35 eV/Å and two steps have gained under 0.03 eV.", "check_against_measurements": {"summary": "The calculated electron barriers were compared with 84 published values, for cleanly laid metals and a few silicides on 16 semiconductors, and their difference between two semiconductors under one contact was 0.42 eV off (root mean square), or 0.38 eV without two partly finished cases. Diamond, SiC, GaN and ZnO were then set aside, as their barriers had been 0.6 to 1.2 eV off in separate checks of changing the contact, and on the other eleven it was 0.30 eV off, against 0.58 eV for predicting none, with barriers that were 0.16 eV too low on average, and nearly 0.4 eV on ZnS, ZnTe and CdTe. The difference between two contacts on one III–V crystal was worse than predicting none, and so was that between two nitrides or other such compounds on Si or Ge. On Ge, counting a later comparison, six of the seven contacts that were calculated under 0.35 eV measure 0.49 to 0.60. The ordered alloys, InAs, GaSb, AlSb, AlP, BP, BAs, BeTe, CdSe, the polar faces of CdS, compound contacts on any of these but Si and Ge, hole barriers, interface energies and the effect of changing the face are unchecked.", "properties": {"electron barrier": {"bar": "missed, with an error in a change of 0.42 eV, against a bar of 0.40 and 1.50 for predicting no change, once two partly finished cases are counted", "least_change_taken_as_resolved": "0.45 eV"}}, "failed": {"a barrier's change between two contacts on one III–V crystal": "an error in a change of 0.22 eV, against a bar of 0.40 and 0.17 for predicting no change", "a barrier's change between two nitrides or other such compounds on Si or Ge": "an error in a change of 0.36 eV, against a bar of 0.40 and 0.26 for predicting no change"}}, "known_limit": "Where our DFT code holds a lanthanide's 4f shell in the core, it uses pslibrary's PAW files with an added f projector. That projector was set by agreement with VASP, so a repeat in VASP isn't wholly independent.", "notes": ["a negative interface energy may mean that the two crystals gain by reacting, or may come from a free chemical potential's being put in the middle of its range. The barrier is that of the arrangements found, and another search could give a different one", "the 4f electrons of Gd are held in the core, as for a trivalent atom", "every interface is clean and at 0 K; the search lets the outer 3 to 4 Å of each crystal mix, which for a reactive metal can take up most or all of the contact, as that may be only 11 Å thick", "the search is short and can miss the lowest arrangement, and the barriers have no image lowering or band bending", "the k-mesh is shifted to leave out the zone's centre, so states at a band's very edge aren't sampled; a negative barrier means that the Fermi level lies in the band, and its size is rough", "VASP supplied the band edges' small steps from the k-mesh to the true extrema, and the spin–orbit shift", "the learned potential was given Y in place of Gd"], "caution": "Some of these results are doubtful; see the notes after them.", "electron_barrier_eV": 1.17, "hole_barrier_eV": 1.24, "hse06_band_gap_eV": 2.41, "interface_energy_J_per_m2": -0.03, "values_are": "means over the cells", "cells_without_a_result": 0, "barrier_standard_error_eV": 0.2, "barrier_standard_error_is": "from these cells' scatter", "chemical_potentials_against_the_elements_eV": {"Be": -0.47, "Te": -0.47, "Gd": -0.91, "Si": -0.91}, "cells": [{"contact_face": "(001)", "contact_strains_percent": [3.7, -0.0], "area_angstrom2": 64.1, "formula": "Be32Gd22Si18Te36", "electron_barrier_eV": 1.51, "hole_barrier_eV": 0.9, "interface_energy_J_per_m2": -0.15, "rough_electron_barriers_at_the_semiconductors_upper_and_lower_faces_from_the_field_in_its_middle_eV": [1.32, 1.7], "k_mesh": [4, 4, 1], "largest_force_eV_per_angstrom": 0.072, "relaxation_settled": true, "thickest_mixed_layer_angstrom": 0.0, "contact_atoms": 40, "contact_atoms_over_3.6_angstrom_from_the_semiconductors": 30, "structure_from_the_learned_potential": {"lattice_angstrom": [[8.005, 0.0, 0.0], [0.0, 8.005, 0.0], [-4.018, 2.361, 39.673]], "species": ["Si", "Si", "Gd", "Gd", "Si", "Si", "Gd", "Gd", "Gd", "Gd", "Te", "Te", "Te", "Te", "Be", "Be", "Be", "Be", "Te", "Te", "Te", "Te", "Be", "Be", "Be", "Be", "Te", "Te", "Te", "Te", "Be", "Be", "Be", "Be", "Te", "Te", "Te", "Te", "Be", "Be", "Be", "Be", "Te", "Te", "Te", "Te", "Be", "Be", "Be", "Be", "Te", "Te", "Te", "Te", "Be", "Be", "Be", "Be", "Te", "Te", "Te", "Te", "Be", "Be", "Be", "Be", "Te", "Te", "Te", "Te", "Be", "Be", "Be", "Be", "Te", "Te", "Te", "Te", "Gd", "Gd", "Gd", "Gd", "Si", "Si", "Si", "Si", "Gd", "Gd", "Gd", "Gd", "Si", "Si", "Si", "Si", "Gd", "Gd", "Gd", "Gd", "Si", "Si", "Si", "Si", "Gd", "Gd", "Gd", "Gd", "Si", "Si"], "cartesian_positions_angstrom": [[4.006, 3.543, -15.503], [8.008, 3.548, -15.486], [2.002, 5.773, -15.438], [6.011, 5.773, -15.437], [6.01, 2.956, -14.152], [2.002, 2.957, -14.152], [8.009, 0.701, -13.979], [4.006, 0.722, -13.96], [4.008, 4.474, -12.624], [8.009, 4.545, -12.514], [2.026, 6.805, -12.467], [5.984, 6.804, -12.464], [8.007, 1.902, -11.154], [4.005, 1.927, -11.11], [6.892, 6.029, -9.803], [1.124, 6.032, -9.801], [6.029, 1.969, -9.78], [1.978, 1.971, -9.779], [6.018, 4.062, -8.542], [1.993, 4.064, -8.542], [6.052, 7.939, -8.474], [1.961, 7.942, -8.472], [4.004, 4.057, -7.113], [4.006, 7.923, -7.097], [8.007, 4.024, -7.078], [8.007, 0.01, -7.01], [4.003, 5.988, -5.646], [4.004, 1.993, -5.729], [0.001, 6.0, -5.636], [0.001, 2.027, -5.656], [6.004, 2.001, -4.245], [6.004, 6.004, -4.245], [2.001, 2.001, -4.245], [2.001, 6.004, -4.245], [6.004, 4.002, -2.83], [6.004, 8.005, -2.83], [2.001, 4.002, -2.83], [2.001, 8.005, -2.83], [0.0, 0.0, -1.415], [0.0, 4.002, -1.415], [4.002, 0.0, -1.415], [4.002, 4.002, -1.415], [0.0, 2.001, 0.0], [0.0, 6.004, 0.0], [4.002, 2.001, 0.0], [4.002, 6.004, 0.0], [2.001, 6.004, 1.415], [2.001, 2.001, 1.415], [6.004, 6.004, 1.415], [6.004, 2.001, 1.415], [2.001, 8.005, 2.83], [2.001, 4.002, 2.83], [6.004, 8.005, 2.83], [6.004, 4.002, 2.83], [4.002, 4.002, 4.245], [4.002, 0.0, 4.245], [8.005, 4.002, 4.245], [8.005, 0.0, 4.245], [4.0, 5.99, 5.676], [4.002, 2.01, 5.659], [-0.002, 5.99, 5.676], [-0.001, 2.01, 5.659], [1.999, 2.022, 7.055], [6.002, 2.021, 7.056], [1.998, 5.984, 7.084], [6.0, 5.984, 7.084], [2.0, 0.017, 8.441], [6.002, 0.016, 8.441], [5.999, 3.978, 8.549], [1.996, 3.978, 8.55], [4.0, 7.938, 9.824], [-0.002, 7.938, 9.824], [3.996, 3.994, 9.947], [7.999, 3.994, 9.947], [-0.003, 6.03, 11.318], [4.0, 6.03, 11.318], [3.996, 1.883, 11.428], [7.998, 1.883, 11.428], [5.998, 7.814, 12.772], [1.996, 7.814, 12.772], [7.998, 3.17, 14.232], [3.996, 3.17, 14.232], [5.993, 5.28, 14.595], [1.991, 5.28, 14.595], [1.993, 1.26, 15.582], [5.996, 1.26, 15.582], [3.994, 6.95, 15.765], [7.996, 6.95, 15.765], [5.996, 4.093, 17.152], [1.993, 4.093, 17.152], [7.996, 1.846, 17.061], [3.993, 1.846, 17.061], [7.997, 5.878, 18.576], [3.995, 5.878, 18.577], [5.994, 0.146, 18.573], [1.993, 0.146, 18.573], [7.996, 2.983, 19.939], [3.994, 2.984, 19.938], [5.994, 5.267, 19.997], [1.992, 5.267, 19.997], [5.994, 1.26, 21.396], [1.99, 1.261, 21.397], [7.996, 7.026, 21.414], [3.994, 7.025, 21.42], [5.989, 4.127, 22.766], [1.993, 4.127, 22.766], [7.993, 1.904, 22.88], [3.99, 1.901, 22.878]]}, "structure_relaxed_in_r2scan": {"lattice_angstrom": [[8.005, 0.0, 0.0], [0.0, 8.005, 0.0], [-4.015, 2.322, 39.798]], "species": ["Si", "Si", "Gd", "Gd", "Si", "Si", "Gd", "Gd", "Gd", "Gd", "Te", "Te", "Te", "Te", "Be", "Be", "Be", "Be", "Te", "Te", "Te", "Te", "Be", "Be", "Be", "Be", "Te", "Te", "Te", "Te", "Be", "Be", "Be", "Be", "Te", "Te", "Te", "Te", "Be", "Be", "Be", "Be", "Te", "Te", "Te", "Te", "Be", "Be", "Be", "Be", "Te", "Te", "Te", "Te", "Be", "Be", "Be", "Be", "Te", "Te", "Te", "Te", "Be", "Be", "Be", "Be", "Te", "Te", "Te", "Te", "Be", "Be", "Be", "Be", "Te", "Te", "Te", "Te", "Gd", "Gd", "Gd", "Gd", "Si", "Si", "Si", "Si", "Gd", "Gd", "Gd", "Gd", "Si", "Si", "Si", "Si", "Gd", "Gd", "Gd", "Gd", "Si", "Si", "Si", "Si", "Gd", "Gd", "Gd", "Gd", "Si", "Si"], "cartesian_positions_angstrom": [[4.008, 3.557, -15.571], [8.01, 3.566, -15.544], [2.007, 5.779, -15.502], [6.008, 5.779, -15.502], [6.003, 2.968, -14.17], [2.011, 2.968, -14.17], [8.01, 0.709, -13.994], [4.007, 0.746, -13.983], [4.007, 4.456, -12.624], [8.009, 4.531, -12.499], [2.025, 6.811, -12.485], [5.989, 6.811, -12.485], [8.008, 1.897, -11.103], [4.006, 1.915, -11.062], [6.9, 6.042, -9.836], [1.112, 6.042, -9.835], [6.028, 1.97, -9.753], [1.983, 1.97, -9.753], [6.019, 4.07, -8.525], [1.99, 4.07, -8.525], [6.052, 7.927, -8.458], [1.957, 7.927, -8.457], [4.004, 4.051, -7.114], [4.004, 7.923, -7.094], [8.007, 4.028, -7.075], [8.006, 0.006, -7.006], [4.003, 5.987, -5.634], [4.003, 1.992, -5.714], [0.0, 6.001, -5.624], [0.0, 2.026, -5.651], [6.004, 2.001, -4.245], [6.004, 6.004, -4.245], [2.001, 2.001, -4.245], [2.001, 6.004, -4.245], [6.004, 4.002, -2.83], [6.004, 8.005, -2.83], [2.001, 4.002, -2.83], [2.001, 8.005, -2.83], [0.0, 0.0, -1.415], [0.0, 4.002, -1.415], [4.002, 0.0, -1.415], [4.002, 4.002, -1.415], [0.0, 2.001, 0.0], [0.0, 6.004, 0.0], [4.002, 2.001, 0.0], [4.002, 6.004, 0.0], [2.001, 6.004, 1.415], [2.001, 2.001, 1.415], [6.004, 6.004, 1.415], [6.004, 2.001, 1.415], [2.001, 8.005, 2.83], [2.001, 4.002, 2.83], [6.004, 8.005, 2.83], [6.004, 4.002, 2.83], [4.002, 4.002, 4.245], [4.002, 0.0, 4.245], [8.005, 4.002, 4.245], [8.005, 0.0, 4.245], [4.002, 5.993, 5.665], [4.002, 2.01, 5.652], [-0.0, 5.993, 5.665], [-0.001, 2.01, 5.652], [2.0, 2.014, 7.058], [6.003, 2.014, 7.058], [2.001, 5.985, 7.08], [6.003, 5.985, 7.08], [2.001, 0.012, 8.44], [6.003, 0.012, 8.44], [6.003, 3.983, 8.523], [2.0, 3.983, 8.523], [4.002, 7.942, 9.837], [-0.001, 7.942, 9.837], [4.001, 3.979, 9.935], [8.004, 3.979, 9.935], [-0.002, 6.024, 11.301], [4.0, 6.024, 11.301], [4.001, 1.916, 11.379], [8.004, 1.917, 11.379], [6.001, 7.828, 12.798], [1.999, 7.828, 12.798], [7.999, 3.178, 14.197], [3.997, 3.178, 14.196], [5.998, 5.27, 14.627], [1.996, 5.27, 14.627], [1.996, 1.267, 15.585], [5.998, 1.267, 15.585], [3.997, 6.95, 15.779], [7.999, 6.95, 15.778], [5.998, 4.06, 17.155], [1.996, 4.06, 17.155], [7.999, 1.835, 17.079], [3.996, 1.835, 17.079], [7.999, 5.866, 18.599], [3.996, 5.866, 18.601], [5.995, 0.141, 18.598], [1.998, 0.141, 18.598], [7.998, 3.022, 19.965], [3.996, 3.022, 19.965], [5.997, 5.286, 20.042], [1.994, 5.286, 20.042], [5.998, 1.283, 21.381], [1.994, 1.283, 21.381], [7.998, 7.05, 21.448], [3.995, 7.046, 21.455], [5.99, 4.116, 22.828], [2.001, 4.116, 22.828], [7.998, 1.864, 22.938], [3.996, 1.861, 22.94]]}}, {"contact_face": "(100)", "contact_strains_percent": [4.3, 3.7], "area_angstrom2": 96.1, "formula": "Be48Gd40Si32Te56", "electron_barrier_eV": 1.19, "hole_barrier_eV": 1.22, "interface_energy_J_per_m2": -0.27, "rough_electron_barriers_at_the_semiconductors_upper_and_lower_faces_from_the_field_in_its_middle_eV": [1.65, 0.72], "k_mesh": [4, 2, 1], "largest_force_eV_per_angstrom": 0.071, "relaxation_settled": true, "thickest_mixed_layer_angstrom": 0.0, "contact_atoms": 72, "contact_atoms_over_3.6_angstrom_from_the_semiconductors": 56, "structure_from_the_learned_potential": {"lattice_angstrom": [[8.005, 0.0, 0.0], [0.0, 12.007, 0.0], [2.001, -2.685, 43.065]], "species": ["Si", "Si", "Si", "Si", "Si", "Si", "Si", "Si", "Gd", "Gd", "Gd", "Gd", "Gd", "Gd", "Gd", "Gd", "Te", "Te", "Te", "Te", "Te", "Te", "Be", "Be", "Be", "Be", "Be", "Be", "Te", "Te", "Te", "Te", "Te", "Te", "Be", "Be", "Be", "Be", "Be", "Be", "Te", "Te", "Te", "Te", "Te", "Te", "Be", "Be", "Be", "Be", "Be", "Be", "Te", "Te", "Te", "Te", "Te", "Te", "Be", "Be", "Be", "Be", "Be", "Be", "Te", "Te", "Te", "Te", "Te", "Te", "Be", "Be", "Be", "Be", "Be", "Be", "Te", "Te", "Te", "Te", "Te", "Te", "Be", "Be", "Be", "Be", "Be", "Be", "Te", "Te", "Te", "Te", "Te", "Te", "Be", "Be", "Be", "Be", "Be", "Be", "Te", "Te", "Te", "Te", "Te", "Te", "Be", "Be", "Be", "Be", "Be", "Be", "Te", "Te", "Te", "Te", "Te", "Te", "Te", "Te", "Gd", "Gd", "Gd", "Gd", "Gd", "Gd", "Gd", "Gd", "Si", "Si", "Si", "Si", "Si", "Si", "Si", "Si", "Gd", "Gd", "Gd", "Gd", "Gd", "Gd", "Gd", "Gd", "Si", "Si", "Si", "Si", "Si", "Si", "Si", "Si", "Gd", "Gd", "Gd", "Gd", "Gd", "Gd", "Gd", "Gd", "Si", "Si", "Si", "Si", "Si", "Si", "Si", "Si", "Gd", "Gd", "Gd", "Gd", "Gd", "Gd", "Gd", "Gd"], "cartesian_positions_angstrom": [[2.008, 11.627, -15.826], [6.01, 11.627, -15.826], [6.015, 5.53, -15.515], [2.013, 5.53, -15.515], [8.01, 7.084, -15.11], [4.007, 7.084, -15.11], [4.008, 1.016, -15.052], [8.01, 1.016, -15.052], [4.008, 9.995, -14.536], [8.01, 9.995, -14.536], [4.019, 4.039, -13.9], [8.022, 4.039, -13.9], [6.005, 7.484, -12.956], [2.002, 7.484, -12.956], [6.005, 0.435, -12.885], [2.002, 0.435, -12.885], [0.01, 9.999, -11.523], [4.012, 9.999, -11.523], [8.002, 5.83, -11.301], [4.0, 5.83, -11.301], [4.0, 2.157, -11.296], [8.002, 2.157, -11.296], [6.011, 10.01, -9.956], [2.009, 10.011, -9.955], [6.0, 5.982, -9.839], [1.998, 5.981, -9.84], [1.999, 2.023, -9.834], [6.001, 2.022, -9.834], [2.006, 8.023, -8.536], [6.008, 8.024, -8.535], [2.005, 11.988, -8.53], [6.008, 11.986, -8.53], [6.004, 4.003, -8.439], [2.002, 4.003, -8.438], [8.008, 8.019, -7.08], [4.005, 8.019, -7.08], [8.007, 11.994, -7.078], [4.005, 11.994, -7.078], [4.003, 4.004, -7.03], [8.005, 4.004, -7.03], [4.004, 1.986, -5.674], [4.004, 6.02, -5.674], [4.004, 10.004, -5.679], [0.001, 1.985, -5.674], [0.001, 6.02, -5.674], [0.001, 10.004, -5.679], [6.004, 10.006, -4.245], [6.004, 2.001, -4.245], [6.004, 6.004, -4.245], [2.001, 10.006, -4.245], [2.001, 2.001, -4.245], [2.001, 6.004, -4.245], [6.004, 12.007, -2.83], [6.004, 4.002, -2.83], [6.004, 8.005, -2.83], [2.001, 12.007, -2.83], [2.001, 4.002, -2.83], [2.001, 8.005, -2.83], [0.0, 8.005, -1.415], [0.0, 0.0, -1.415], [0.0, 4.002, -1.415], [4.002, 8.005, -1.415], [4.002, 0.0, -1.415], [4.002, 4.002, -1.415], [0.0, 10.006, 0.0], [0.0, 2.001, 0.0], [0.0, 6.004, 0.0], [4.002, 10.006, 0.0], [4.002, 2.001, 0.0], [4.002, 6.004, 0.0], [2.001, 6.004, 1.415], [2.001, 10.006, 1.415], [2.001, 2.001, 1.415], [6.004, 6.004, 1.415], [6.004, 10.006, 1.415], [6.004, 2.001, 1.415], [2.001, 8.005, 2.83], [2.001, 12.007, 2.83], [2.001, 4.002, 2.83], [6.004, 8.005, 2.83], [6.004, 12.007, 2.83], [6.004, 4.002, 2.83], [4.002, 4.002, 4.245], [4.002, 8.005, 4.245], [4.002, 0.0, 4.245], [8.005, 4.002, 4.245], [8.005, 8.005, 4.245], [8.005, 0.0, 4.245], [4.001, 5.999, 5.686], [4.001, 10.013, 5.602], [4.001, 1.989, 5.7], [-0.001, 6.0, 5.686], [-0.001, 10.013, 5.602], [8.003, 1.989, 5.7], [1.999, 10.021, 6.968], [6.001, 10.021, 6.968], [1.999, 6.003, 7.118], [6.001, 6.003, 7.118], [1.999, 1.974, 7.142], [6.001, 1.973, 7.142], [1.995, 8.111, 8.421], [5.997, 8.111, 8.421], [1.992, 11.884, 8.506], [5.996, 11.883, 8.505], [2.003, 3.99, 8.564], [6.004, 3.989, 8.563], [3.993, 8.171, 9.811], [-0.009, 8.17, 9.811], [3.99, 11.815, 9.919], [7.993, 11.816, 9.919], [0.001, 3.983, 9.995], [4.004, 3.983, 9.996], [4.01, 6.236, 11.146], [0.008, 6.236, 11.146], [4.009, 1.774, 11.246], [0.006, 1.775, 11.246], [3.973, 9.863, 11.72], [7.975, 9.862, 11.72], [6.009, 4.185, 13.101], [2.007, 4.185, 13.101], [6.008, 7.225, 13.29], [2.006, 7.225, 13.29], [6.01, 1.291, 13.513], [2.008, 1.291, 13.513], [4.012, 10.302, 14.748], [0.009, 10.302, 14.748], [4.011, 4.316, 15.187], [0.009, 4.316, 15.187], [4.01, 7.4, 15.607], [0.008, 7.4, 15.608], [0.008, 1.315, 15.745], [4.011, 1.316, 15.745], [6.014, 11.826, 16.315], [2.011, 11.826, 16.315], [2.01, 6.034, 16.482], [6.012, 6.034, 16.482], [2.01, 2.801, 17.572], [2.009, 8.928, 17.398], [6.012, 2.801, 17.572], [6.011, 8.928, 17.398], [4.009, 5.896, 18.623], [4.009, 11.872, 18.556], [0.006, 5.896, 18.623], [0.007, 11.872, 18.556], [4.012, 2.861, 19.711], [4.012, 8.863, 19.624], [0.01, 2.861, 19.711], [0.01, 8.863, 19.624], [2.009, 4.348, 20.276], [2.008, 10.341, 20.221], [6.011, 4.348, 20.276], [6.011, 10.341, 20.221], [2.008, 1.311, 21.335], [2.007, 7.334, 21.308], [6.01, 1.311, 21.335], [6.009, 7.334, 21.308], [4.008, 4.312, 22.481], [4.008, 10.34, 22.435], [0.006, 4.312, 22.481], [0.006, 10.34, 22.435], [4.009, 1.336, 23.562], [4.008, 7.352, 23.483], [0.007, 1.336, 23.562], [0.006, 7.352, 23.483], [2.008, 5.866, 24.062], [2.009, 11.871, 24.15], [6.011, 5.866, 24.062], [6.011, 11.871, 24.15], [2.008, 2.862, 25.254], [2.007, 8.896, 25.127], [6.011, 2.862, 25.254], [6.009, 8.896, 25.127], [4.007, 5.845, 26.205], [4.008, 11.929, 26.401], [0.005, 5.845, 26.205], [0.005, 11.929, 26.401]]}, "structure_relaxed_in_r2scan": {"lattice_angstrom": [[8.005, 0.0, 0.0], [0.0, 12.007, 0.0], [2.007, -2.714, 43.185]], "species": ["Si", "Si", "Si", "Si", "Si", "Si", "Si", "Si", "Gd", "Gd", "Gd", "Gd", "Gd", "Gd", "Gd", "Gd", "Te", "Te", "Te", "Te", "Te", "Te", "Be", "Be", "Be", "Be", "Be", "Be", "Te", "Te", "Te", "Te", "Te", "Te", "Be", "Be", "Be", "Be", "Be", "Be", "Te", "Te", "Te", "Te", "Te", "Te", "Be", "Be", "Be", "Be", "Be", "Be", "Te", "Te", "Te", "Te", "Te", "Te", "Be", "Be", "Be", "Be", "Be", "Be", "Te", "Te", "Te", "Te", "Te", "Te", "Be", "Be", "Be", "Be", "Be", "Be", "Te", "Te", "Te", "Te", "Te", "Te", "Be", "Be", "Be", "Be", "Be", "Be", "Te", "Te", "Te", "Te", "Te", "Te", "Be", "Be", "Be", "Be", "Be", "Be", "Te", "Te", "Te", "Te", "Te", "Te", "Be", "Be", "Be", "Be", "Be", "Be", "Te", "Te", "Te", "Te", "Te", "Te", "Te", "Te", "Gd", "Gd", "Gd", "Gd", "Gd", "Gd", "Gd", "Gd", "Si", "Si", "Si", "Si", "Si", "Si", "Si", "Si", "Gd", "Gd", "Gd", "Gd", "Gd", "Gd", "Gd", "Gd", "Si", "Si", "Si", "Si", "Si", "Si", "Si", "Si", "Gd", "Gd", "Gd", "Gd", "Gd", "Gd", "Gd", "Gd", "Si", "Si", "Si", "Si", "Si", "Si", "Si", "Si", "Gd", "Gd", "Gd", "Gd", "Gd", "Gd", "Gd", "Gd"], "cartesian_positions_angstrom": [[2.004, 11.615, -15.876], [6.006, 11.615, -15.876], [6.006, 5.522, -15.527], [2.003, 5.522, -15.527], [8.007, 7.112, -15.154], [4.005, 7.112, -15.154], [4.005, 1.021, -15.1], [8.008, 1.021, -15.1], [4.005, 9.985, -14.576], [8.007, 9.985, -14.576], [4.002, 4.043, -13.922], [8.004, 4.043, -13.922], [6.007, 7.572, -12.981], [2.005, 7.572, -12.981], [6.007, 0.342, -12.926], [2.005, 0.342, -12.926], [0.004, 9.982, -11.506], [4.006, 9.982, -11.506], [8.009, 5.862, -11.301], [4.006, 5.862, -11.301], [4.007, 2.123, -11.308], [8.009, 2.123, -11.308], [6.008, 10.006, -9.957], [2.005, 10.006, -9.957], [6.007, 5.982, -9.863], [2.005, 5.982, -9.863], [2.006, 2.019, -9.861], [6.008, 2.019, -9.861], [2.004, 8.018, -8.512], [6.006, 8.017, -8.512], [2.004, 11.99, -8.51], [6.006, 11.991, -8.51], [6.006, 4.001, -8.441], [2.004, 4.001, -8.441], [8.007, 8.014, -7.079], [4.004, 8.014, -7.079], [8.007, 11.995, -7.078], [4.004, 11.995, -7.078], [4.005, 4.001, -7.039], [8.007, 4.001, -7.039], [4.003, 1.988, -5.66], [4.003, 6.014, -5.661], [4.003, 10.005, -5.664], [0.0, 1.988, -5.66], [0.001, 6.014, -5.66], [0.001, 10.005, -5.664], [6.004, 10.006, -4.245], [6.004, 2.001, -4.245], [6.004, 6.004, -4.245], [2.001, 10.006, -4.245], [2.001, 2.001, -4.245], [2.001, 6.004, -4.245], [6.004, 12.007, -2.83], [6.004, 4.002, -2.83], [6.004, 8.005, -2.83], [2.001, 12.007, -2.83], [2.001, 4.002, -2.83], [2.001, 8.005, -2.83], [0.0, 8.005, -1.415], [0.0, 0.0, -1.415], [0.0, 4.002, -1.415], [4.002, 8.005, -1.415], [4.002, 0.0, -1.415], [4.002, 4.002, -1.415], [0.0, 10.006, 0.0], [0.0, 2.001, 0.0], [0.0, 6.004, 0.0], [4.002, 10.006, 0.0], [4.002, 2.001, 0.0], [4.002, 6.004, 0.0], [2.001, 6.004, 1.415], [2.001, 10.006, 1.415], [2.001, 2.001, 1.415], [6.004, 6.004, 1.415], [6.004, 10.006, 1.415], [6.004, 2.001, 1.415], [2.001, 8.005, 2.83], [2.001, 12.007, 2.83], [2.001, 4.002, 2.83], [6.004, 8.005, 2.83], [6.004, 12.007, 2.83], [6.004, 4.002, 2.83], [4.002, 4.002, 4.245], [4.002, 8.005, 4.245], [4.002, 0.0, 4.245], [8.005, 4.002, 4.245], [8.005, 8.005, 4.245], [8.005, 0.0, 4.245], [4.002, 6.006, 5.669], [4.002, 10.013, 5.589], [4.003, 1.988, 5.683], [0.0, 6.006, 5.669], [-0.0, 10.013, 5.589], [8.005, 1.988, 5.684], [2.001, 10.018, 6.962], [6.003, 10.018, 6.962], [2.001, 6.011, 7.104], [6.004, 6.011, 7.104], [2.002, 1.974, 7.127], [6.004, 1.974, 7.128], [2.0, 8.115, 8.404], [6.003, 8.115, 8.404], [2.001, 11.886, 8.476], [6.004, 11.886, 8.476], [2.003, 3.996, 8.516], [6.006, 3.996, 8.516], [4.001, 8.16, 9.8], [-0.002, 8.16, 9.8], [4.003, 11.843, 9.892], [8.005, 11.843, 9.892], [0.002, 3.987, 9.939], [4.005, 3.987, 9.939], [4.007, 6.217, 11.089], [0.005, 6.217, 11.089], [4.008, 1.806, 11.182], [0.006, 1.807, 11.182], [3.998, 9.888, 11.728], [8.0, 9.888, 11.728], [6.01, 4.194, 13.056], [2.007, 4.194, 13.056], [6.009, 7.224, 13.285], [2.006, 7.224, 13.285], [6.01, 1.282, 13.489], [2.007, 1.282, 13.489], [4.009, 10.282, 14.741], [0.007, 10.282, 14.741], [4.009, 4.264, 15.181], [0.006, 4.264, 15.181], [4.01, 7.377, 15.632], [0.007, 7.377, 15.632], [0.007, 1.295, 15.719], [4.01, 1.295, 15.719], [6.011, 11.814, 16.324], [2.009, 11.814, 16.324], [2.008, 6.036, 16.494], [6.01, 6.036, 16.494], [2.008, 2.8, 17.572], [2.009, 8.933, 17.429], [6.011, 2.8, 17.572], [6.011, 8.933, 17.429], [4.009, 5.91, 18.65], [4.01, 11.885, 18.575], [0.007, 5.91, 18.65], [0.008, 11.885, 18.575], [4.01, 2.853, 19.73], [4.01, 8.879, 19.669], [0.007, 2.853, 19.73], [0.008, 8.879, 19.669], [2.009, 4.34, 20.297], [2.009, 10.366, 20.252], [6.011, 4.34, 20.297], [6.012, 10.366, 20.252], [2.009, 1.297, 21.373], [2.009, 7.309, 21.331], [6.011, 1.297, 21.373], [6.011, 7.309, 21.331], [4.01, 4.301, 22.507], [4.011, 10.317, 22.479], [0.008, 4.301, 22.507], [0.008, 10.317, 22.479], [4.01, 1.342, 23.622], [4.011, 7.36, 23.53], [0.008, 1.342, 23.622], [0.008, 7.36, 23.53], [2.009, 5.886, 24.095], [2.009, 11.878, 24.199], [6.012, 5.886, 24.095], [6.012, 11.879, 24.199], [2.009, 2.859, 25.333], [2.01, 8.923, 25.167], [6.011, 2.859, 25.333], [6.012, 8.923, 25.167], [4.01, 5.838, 26.256], [4.01, 11.934, 26.493], [0.008, 5.838, 26.256], [0.008, 11.934, 26.493]]}}, {"contact_face": "(100)", "contact_strains_percent": [-1.7, -2.2], "area_angstrom2": 64.1, "formula": "Be32Gd22Si18Te37", "electron_barrier_eV": 0.8, "hole_barrier_eV": 1.61, "interface_energy_J_per_m2": 0.32, "rough_electron_barriers_at_the_semiconductors_upper_and_lower_faces_from_the_field_in_its_middle_eV": [1.1, 0.5], "k_mesh": [6, 2, 1], "largest_force_eV_per_angstrom": 0.092, "relaxation_settled": true, "thickest_mixed_layer_angstrom": 0.0, "contact_atoms": 40, "contact_atoms_over_3.6_angstrom_from_the_semiconductors": 30, "structure_from_the_learned_potential": {"lattice_angstrom": [[4.002, 4.002, 0.0], [-8.005, 8.005, 0.0], [-1.948, 5.224, 39.399]], "species": ["Si", "Si", "Si", "Si", "Si", "Si", "Gd", "Gd", "Gd", "Gd", "Gd", "Te", "Te", "Te", "Te", "Te", "Be", "Be", "Be", "Be", "Te", "Te", "Te", "Te", "Be", "Be", "Be", "Be", "Te", "Te", "Te", "Te", "Be", "Be", "Be", "Be", "Te", "Te", "Te", "Te", "Be", "Be", "Be", "Be", "Te", "Te", "Te", "Te", "Be", "Be", "Be", "Be", "Te", "Te", "Te", "Te", "Be", "Be", "Be", "Be", "Te", "Te", "Te", "Te", "Be", "Be", "Be", "Be", "Te", "Te", "Te", "Te", "Be", "Be", "Be", "Be", "Te", "Te", "Te", "Te", "Gd", "Gd", "Gd", "Gd", "Gd", "Si", "Si", "Si", "Si", "Si", "Si", "Gd", "Gd", "Gd", "Gd", "Gd", "Gd", "Si", "Si", "Si", "Si", "Si", "Si", "Gd", "Gd", "Gd", "Gd", "Gd", "Gd"], "cartesian_positions_angstrom": [[0.98, 2.954, -16.295], [-1.702, 5.612, -16.23], [-4.353, 8.329, -16.227], [-6.715, 8.636, -15.661], [-1.349, 3.269, -15.659], [-4.08, 5.932, -15.546], [-4.718, 10.747, -14.581], [0.693, 5.213, -14.562], [-2.001, 7.985, -14.55], [-5.281, 7.486, -13.378], [-2.688, 4.535, -13.401], [-1.444, 1.986, -12.106], [-3.27, 9.597, -12.134], [1.454, 2.027, -12.105], [-0.712, 6.411, -12.123], [-3.991, 5.997, -11.08], [2.107, 5.995, -9.81], [-2.019, 9.896, -9.936], [-1.967, 6.109, -9.923], [1.898, 2.002, -9.808], [-1.936, 4.026, -8.566], [2.002, 3.998, -8.514], [-6.062, 7.973, -8.568], [-1.997, 8.006, -8.452], [4.017, 4.001, -7.042], [-4.028, 7.983, -7.078], [-0.011, 4.002, -7.038], [-3.972, 4.026, -7.074], [0.002, 1.998, -5.671], [0.012, 6.014, -5.686], [-4.002, 6.005, -5.672], [-4.012, 9.993, -5.687], [-6.004, 6.004, -4.245], [2.001, 2.001, -4.245], [2.001, 6.004, -4.245], [-2.001, 6.004, -4.245], [-6.004, 8.005, -2.83], [2.001, 4.002, -2.83], [-2.001, 4.002, -2.83], [-2.001, 8.005, -2.83], [0.0, 8.005, -1.415], [-4.002, 8.005, -1.415], [0.0, 0.0, -1.415], [0.0, 4.002, -1.415], [-4.002, 6.004, 0.0], [-4.002, 10.006, 0.0], [0.0, 2.001, 0.0], [0.0, 6.004, 0.0], [2.001, 6.004, 1.415], [-2.001, 6.004, 1.415], [-2.001, 10.006, 1.415], [2.001, 2.001, 1.415], [-2.001, 4.002, 2.83], [-2.001, 8.005, 2.83], [-6.004, 8.005, 2.83], [2.001, 4.002, 2.83], [0.0, 0.0, 4.245], [0.0, 4.002, 4.245], [-4.002, 4.002, 4.245], [-4.002, 8.005, 4.245], [-0.01, 2.017, 5.667], [-0.008, 5.999, 5.675], [-3.984, 5.992, 5.673], [-4.006, 10.0, 5.66], [-1.996, 9.951, 7.034], [-2.011, 2.048, 7.07], [1.991, 2.047, 7.052], [-1.995, 5.958, 7.111], [-6.032, 7.992, 8.378], [1.974, 4.081, 8.496], [-1.942, 7.963, 8.507], [-2.006, 3.965, 8.611], [-4.039, 7.936, 9.702], [0.023, 0.063, 9.791], [0.005, 4.161, 9.993], [-0.001, 7.892, 10.076], [-4.127, 9.973, 11.027], [-3.963, 6.079, 11.268], [0.317, 2.066, 11.462], [0.005, 5.882, 11.714], [2.621, 4.118, 12.842], [-2.222, 9.409, 13.102], [-5.697, 8.855, 13.92], [-0.485, 3.536, 14.092], [-2.86, 6.131, 14.103], [-3.657, 10.961, 15.033], [1.648, 5.507, 15.177], [-0.899, 8.124, 15.191], [1.954, 3.136, 15.7], [-3.327, 8.531, 15.721], [-0.641, 5.813, 15.863], [-5.278, 6.573, 16.816], [0.045, 1.219, 16.864], [-2.589, 3.875, 16.941], [-1.959, 7.237, 18.029], [-4.63, 9.887, 17.979], [0.748, 4.522, 18.051], [-4.004, 5.181, 19.137], [-6.682, 7.823, 19.126], [-1.308, 2.484, 19.166], [-4.332, 7.533, 19.743], [1.046, 2.171, 19.774], [-1.639, 4.85, 19.756], [-2.377, 9.474, 20.878], [2.985, 4.132, 20.91], [0.319, 6.798, 20.876], [-3.033, 6.139, 21.976], [-5.701, 8.788, 22.055], [-0.352, 3.475, 22.026]]}, "structure_relaxed_in_r2scan": {"lattice_angstrom": [[4.002, 4.002, 0.0], [-8.005, 8.005, 0.0], [-1.934, 5.24, 39.552]], "species": ["Si", "Si", "Si", "Si", "Si", "Si", "Gd", "Gd", "Gd", "Gd", "Gd", "Te", "Te", "Te", "Te", "Te", "Be", "Be", "Be", "Be", "Te", "Te", "Te", "Te", "Be", "Be", "Be", "Be", "Te", "Te", "Te", "Te", "Be", "Be", "Be", "Be", "Te", "Te", "Te", "Te", "Be", "Be", "Be", "Be", "Te", "Te", "Te", "Te", "Be", "Be", "Be", "Be", "Te", "Te", "Te", "Te", "Be", "Be", "Be", "Be", "Te", "Te", "Te", "Te", "Be", "Be", "Be", "Be", "Te", "Te", "Te", "Te", "Be", "Be", "Be", "Be", "Te", "Te", "Te", "Te", "Gd", "Gd", "Gd", "Gd", "Gd", "Si", "Si", "Si", "Si", "Si", "Si", "Gd", "Gd", "Gd", "Gd", "Gd", "Gd", "Si", "Si", "Si", "Si", "Si", "Si", "Gd", "Gd", "Gd", "Gd", "Gd", "Gd"], "cartesian_positions_angstrom": [[0.985, 2.973, -16.326], [-1.688, 5.581, -16.229], [-4.363, 8.344, -16.244], [-6.732, 8.662, -15.689], [-1.348, 3.212, -15.683], [-4.068, 5.944, -15.593], [-4.718, 10.757, -14.593], [0.706, 5.202, -14.561], [-2.004, 7.971, -14.539], [-5.294, 7.515, -13.389], [-2.694, 4.51, -13.41], [-1.456, 1.974, -12.079], [-3.237, 9.599, -12.109], [1.458, 2.054, -12.092], [-0.752, 6.391, -12.093], [-3.999, 5.991, -11.023], [2.056, 6.015, -9.806], [-2.035, 9.882, -9.934], [-1.966, 6.13, -9.924], [1.938, 2.0, -9.814], [-1.94, 4.043, -8.533], [2.0, 4.005, -8.483], [-6.066, 7.97, -8.542], [-2.004, 8.009, -8.417], [4.008, 4.01, -7.048], [-4.034, 7.978, -7.08], [-0.006, 3.997, -7.044], [-3.975, 4.032, -7.079], [0.001, 2.002, -5.65], [0.012, 6.016, -5.668], [-4.003, 6.005, -5.648], [-4.014, 9.997, -5.67], [-6.004, 6.004, -4.245], [2.001, 2.001, -4.245], [2.001, 6.004, -4.245], [-2.001, 6.004, -4.245], [-6.004, 8.005, -2.83], [2.001, 4.002, -2.83], [-2.001, 4.002, -2.83], [-2.001, 8.005, -2.83], [0.0, 8.005, -1.415], [-4.002, 8.005, -1.415], [0.0, 0.0, -1.415], [0.0, 4.002, -1.415], [-4.002, 6.004, 0.0], [-4.002, 10.006, 0.0], [0.0, 2.001, 0.0], [0.0, 6.004, 0.0], [2.001, 6.004, 1.415], [-2.001, 6.004, 1.415], [-2.001, 10.006, 1.415], [2.001, 2.001, 1.415], [-2.001, 4.002, 2.83], [-2.001, 8.005, 2.83], [-6.004, 8.005, 2.83], [2.001, 4.002, 2.83], [0.0, 0.0, 4.245], [0.0, 4.002, 4.245], [-4.002, 4.002, 4.245], [-4.002, 8.005, 4.245], [-0.013, 2.014, 5.638], [-0.012, 5.999, 5.651], [-3.992, 5.993, 5.646], [-4.012, 9.998, 5.637], [-2.002, 9.952, 7.029], [-2.012, 2.034, 7.06], [1.984, 2.037, 7.044], [-2.005, 5.956, 7.096], [-6.05, 7.987, 8.356], [1.965, 4.065, 8.455], [-1.958, 7.957, 8.462], [-2.012, 3.963, 8.555], [-4.049, 7.942, 9.686], [0.001, 0.066, 9.797], [-0.005, 4.119, 9.976], [-0.004, 7.885, 10.033], [-4.135, 9.965, 11.004], [-3.989, 6.06, 11.174], [0.246, 2.058, 11.34], [0.0, 5.894, 11.632], [2.675, 4.126, 12.915], [-2.208, 9.458, 13.125], [-5.699, 8.846, 13.833], [-0.441, 3.572, 14.061], [-2.791, 6.166, 13.981], [-3.64, 10.926, 15.098], [1.649, 5.521, 15.207], [-0.872, 8.146, 15.211], [1.966, 3.138, 15.708], [-3.315, 8.506, 15.708], [-0.645, 5.824, 15.852], [-5.265, 6.587, 16.861], [0.07, 1.233, 16.883], [-2.552, 3.901, 16.987], [-1.936, 7.251, 18.063], [-4.605, 9.894, 18.017], [0.763, 4.539, 18.075], [-3.992, 5.186, 19.201], [-6.677, 7.832, 19.207], [-1.299, 2.482, 19.237], [-4.323, 7.546, 19.796], [1.058, 2.179, 19.827], [-1.621, 4.855, 19.81], [-2.365, 9.474, 20.962], [2.993, 4.132, 21.02], [0.323, 6.807, 20.965], [-3.037, 6.128, 22.05], [-5.695, 8.777, 22.16], [-0.351, 3.48, 22.143]]}}], "notes_on_the_results": {"notes": ["in cells 1, 2 and 3 the two interfaces together are rich in the semiconductor's anions, as the search could choose among a face's endings and add atoms; a real contact with fewer to draw on could have another barrier", "the chemical potentials given are in the middle of the range that the two crystals allow; the search could add or remove atoms at those, as if from a reservoir, and the interface energy includes what that gained; had the two crystals been their only source, with pure elements left over, the same cells would give about 0.8 J/m², or less if those elements reacted in turn"]}, "run_times": ["structure search with the learned potential PET-MAD, 3 runs (108 to 176 atoms): 501 to 705 s each on 16 vCPUs (AMD EPYC).", "r²SCAN relaxation in our DFT code, 3 runs (108 to 176 atoms): 243 to 1,314 s each on 16 vCPUs (AMD EPYC).", "r²SCAN single point in our DFT code, 3 runs (108 to 176 atoms): 283 to 858 s each on 16 vCPUs (AMD EPYC)."]}